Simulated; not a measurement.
{"formula": "Ca6GaN5", "space_group": "P6_3/mcm", "property": "point defect", "of": {"defect": "Pr on Ca's site"}, "method": {"name": "HSE06 supercell at one k-point, with the atoms held where r²SCAN left them after a search in PBEsol, and corrected for its size, with the 4f electrons of Pr held in the core, as many as Pr³⁺ has", "program": "VASP 6.6.1, with our DFT code for the band gap and the permittivities, and pydefect 0.10.1 for the correction", "known_error": "This sort of defect wasn't checked systematically, but donors' levels deeper than 0.1 eV were 0.3 eV from measured ones on average, and anion vacancies' 0.5 eV; any level at which the 4f shell of Pr gains or loses an electron is missing, and so is any charge that needs one."}, "notes": ["Charges from +1 to −1 were calculated, in a supercell of 72 atoms whose images lie 10.9 Å apart. There, at one mean-value k-point, away from Γ, VASP relaxed ten defect structures with PBEsol, and then, with r²SCAN, the best at each charge that the defect held. A relaxation stops, often at its first step in the second functional, once it is predicted to gain under 4 meV more in the first or 8 meV in the second, and that gain is counted. One that runs out of steps may have up to 50 meV left. The size correction (after Kumagai and Oba) uses a static permittivity of 13.4 to 14.7 by axis.", "Only the nearest neighbours are listed, so longer bonds may be left out.", "A shallow level's depth isn't the hybrid's own, since the model takes its mass and permittivity from the study in r²SCAN."], "caution": "Some of these results are doubtful; see the notes after them.", "values": {"host_band_gap_eV": 1.63, "stable_charges": [1, 0], "transition_levels": [{"charges": "+1/0", "above_valence_band_eV": 1.6, "below_conduction_band_eV": 0.03, "kind": "shallow donor"}]}, "structure": {"cell": {"a": 6.287, "c": 12.131}, "sites": [["Ca", "12k", 0.4099, 0, 0.1228], ["Ga", "2a", 0, 0, 0.25], ["N", "4d", "1/3", "2/3", 0], ["N", "6g", 0.7036, 0, 0.25]], "relaxed_in": "r²SCAN", "starting_structure": "a calculated one from the Materials Project"}, "ground_state": {"method": "r²SCAN", "program": "our DFT code", "energy_above_hull_meV_per_atom": 0, "magnetic_order": "none"}, "notes_on_the_results": {"notes": ["VASP then ran HSE06 on two of the defect's structures and on the perfect cell, with the atoms held. Those are the states that were stable in r²SCAN or might become so, and the hybrid hasn't tested any other charge. The valence-band top is the perfect cell's highest level, moved by r²SCAN's step from its k-point to the true top, and the gap of 1.6 eV is HSE06's by our DFT code.", "As the Fermi level rises through the gap, the defect's charge goes from +1 to 0. (+1/0) is shallow: no deeper state of its electron was found, and a hydrogen-like model with a calculated band mass of 0.39 free-electron masses binds it by roughly 0.026 eV. No negative state was found to be stable in the gap.", "Counting from the valence-band top, the study from r²SCAN's energies, in the same gap, has (+1/0) shallow, about 0.026 eV from the conduction-band bottom by a hydrogen-like model.", "At a charge of +1, it has 5 N at 2.37 to 2.77 Å, where Ca had 5 N at 2.41 to 2.77 Å.", "In HSE06 some of the charge is in a band at a charge of 0, so that state is left out.", "The 4f electrons of Pr are held in the core, so any band edge, level or trapping that they would bring is left out. At a charge of −1 the extra electrons spread widely from each of the search's usual starting structures that settled in PBEsol, whose conduction band lies too low. So four distorted starting structures were relaxed again at a k-point where that band lies 0.57 eV higher. None gave a settled structure with those electrons localised in the gap. A DX centre isn't ruled out.", "These further numbers aren't settled. A state at a charge of 0 isn't counted, since some of the charge is in a band. If it is counted, then by HSE06's own states, at +1 and 0, (+1/0) lies 0.12 eV inside the conduction band. The energy of so spread an electron depends on the cell. At its one k-point, the perfect crystal's lowest empty level lies 0.45 eV above the conduction-band bottom, and the electron gains up to 0.11 eV by exchange with itself.", "The remaining notes are on the crystal's structure and ground state.", "At its size, the gap in r²SCAN is typically 20 to 40% too narrow, by our tests, and can be under half the real one."]}, "run_times": {"this_property": ["Our DFT code, r²SCAN single point (24 atoms, 32 k-points): 11 s on 4 vCPUs (AMD EPYC).", "Our DFT code, HSE06 single point with band energies (24 atoms, 75 k-points, bands at 1 k-point): 2.5 min on 16 vCPUs (AMD EPYC).", "Our DFT code, r²SCAN single point with band energies (24 atoms, 75 k-points, bands at 4 k-points): 15 s on 4 vCPUs (AMD EPYC).", "Our DFT code, r²SCAN DFPT Γ-point phonons, permittivity and Born charges with their ground state (24 atoms, 75 k-points, further k-points of its own for the field's response): 82 s on 16 vCPUs (AMD EPYC).", "pydefect, finite-size charge corrections, 10 runs: 2 to 3 s each on 4 vCPUs (AMD EPYC), summing to 22 s.", "Its runs, timed or not, include those on the perfect crystal, and the semilocal search for the defect's structures."]}}